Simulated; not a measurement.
{"material": "amorphous SiO₂/largely crystalline HfO₂ with an oxide layer of 75% Ga and 25% Eu", "family": "dipole layers between amorphous silica and largely crystalline hafnia", "design": {"dopant": "Eu", "codopant": "Ga", "share": 75}, "added_cations_1e14_per_cm2": {"Eu": 1.81, "Ga": 5.44}, "method": "Learned potentials made this structure. NEP89 quenched the two films, and PET-MAD relaxed them, and then, with every mass set to 25 u, melted the middle of the stack at 5000 K, held it at 3200 K for 4.5 ps, cooled it to 1400 K in 9 ps and then to 100 K, and relaxed it. r²SCAN in VASP at 420 eV (PAW, Γ point, dipole correction) then relaxed it for up to 12 steps, towards 0.12 eV/Å. Atoms tagged 0 stayed where the potentials put them, and those tagged 2 moved as one body. A threshold shift is the vacuum step of a blank, which is the same stack with a layer of HfO₂, less this stack's. The learned potential is poor for open 4f shells, so it melted Y in place of Eu, and only the DFT relaxation tells the two apart. There Eu is trivalent, with its 4f electrons held in the core, so their levels are left out of the gap. Our DFT code has no PAW file of Eu, Gd or Yb with 4f in the core, so VASP calculated these cells. The undoped ones are our DFT code's.", "check_against_measurements": "This method missed its check: for six elements, differences between mean shifts were 0.32 V off, where 0.25 was allowed and predicting no change gives 0.44. That supports a large change's direction, and not its size. The other quantities are unchecked. No measured shift was compared for Eu. No measured shift was compared for Ga.", "limits": "There is no silicon channel, gate metal or fixed charge, and the layer was put at the interface by hand. The potentials have no explicit long-range electrostatics. PET-MAD's energies favour large dipoles more than r²SCAN's do, so it probably exaggerates differences between layers. The slab's free faces can set its gap. The melt's height is fixed by an assumed volume for each oxide, which the added thickness mostly repeats.", "note": "This is one small glass. Its step scatters from glass to glass by 0.6 to 1.2 V, depending on the layer, so only the mean of many is a prediction. A state's shares are of its weight inside VASP's PAW spheres, and another division would give other shares.", "zero_of_the_shifts": "The blank only adds HfO₂ to HfO₂, which should shift nothing, yet its vacuum step lies 0.26 ± 0.05 V from that of the stack with no layer, for an unknown cause. So the zero of these shifts is unsure by about that much, and those from the blank were mostly more negative than the measured ones. This layer's mean shift is negative from the blank and positive from the stack with no layer, so the calculation doesn't show which way it moves a threshold.", "threshold_shift_of_all_cells_V": {"mean": -0.096, "standard_error": 0.076, "cells": 128, "mean_from_the_stack_with_no_layer": 0.169}, "r2SCAN": {"vacuum_step_hafnia_less_silica_eV": -1.732, "slab_gap_eV": 4.048, "highest_filled_state_shares": {"O": 0.9, "Si": 0.0, "Hf": 0.01, "Eu": 0.07, "Ga": 0.02}, "lowest_empty_state_shares": {"O": 0.35, "Si": 0.01, "Hf": 0.26, "Eu": 0.04, "Ga": 0.34}, "threshold_shift_V": -0.059, "largest_force_left_eV_per_angstrom": 0.122, "dopants": {"Eu": {"effective_coordination_number": 4.69, "oxygen_bond_angstrom": 2.287, "share_of_its_oxygens_on_Si": 0.27, "share_of_its_oxygens_on_Hf": 0.45}, "Ga": {"effective_coordination_number": 4.29, "oxygen_bond_angstrom": 1.905, "share_of_its_oxygens_on_Si": 0.27, "share_of_its_oxygens_on_Hf": 0.64}}, "Si_O_Si_bridges": 44, "oxygens_on_one_Si": 8, "O_O_bonds": 0}, "structure_from_the_learned_potentials": {"cell_angstrom": [10.5, 10.5, 29.0], "elements": "O O Si O Si O Si O O O O Si O Si O O Si O O O O O O Si O O O O Si O O O Si Si Si O O Si O O Si O Si O O Si Si O O Si O Si Si O Si Si O O O O O O O O O O O Si O O Si Si Hf O O Hf O Hf Hf O O O O O O Hf O Hf O O O O O Hf Hf O Hf Hf O O Hf Hf O O Hf Hf Hf O O Hf O Hf O O O O O O Hf Hf O O O Hf O Hf O O O O O O O O O O O O Hf O O O Hf Hf Eu Ga Ga O O O Ga Eu O O O O Ga O O Ga O O Ga O", "tags": "11100011000100101010111111001111011110100100110001010000101110011011010122222211221222221121222212211121121121211122221212121121112111112112112111111111111111111111", "positions_angstrom": [[9.214, 3.434, 11.786], [2.931, 5.68, 10.235], [1.445, 5.903, 10.844], [10.055, 2.446, 9.228], [4.059, 4.326, 6.278], [10.076, 6.903, 8.069], [1.547, 5.65, 13.99], [1.957, 2.014, 15.429], [9.13, 8.247, 6.191], [6.52, 6.773, 8.032], [8.006, 0.011, 6.123], [4.759, 8.054, 11.233], [5.602, 4.932, 6.212], [1.937, 6.441, 5.97], [1.046, 7.26, 10.032], [5.473, 0.71, 6.86], [6.4, 6.167, 12.792], [7.048, 4.171, 8.264], [7.444, 7.403, 12.875], [9.766, 10.467, 7.976], [9.263, 0.397, 10.492], [5.25, 7.95, 9.714], [2.709, 0.115, 13.156], [3.777, 1.744, 9.556], [5.276, 2.17, 9.097], [7.746, 10.051, 12.934], [3.003, 5.303, 5.432], [2.064, 6.485, 7.595], [0.112, 0.422, 11.431], [3.324, 3.541, 17.675], [3.021, 3.117, 9.968], [5.067, 6.653, 11.999], [3.913, 1.186, 6.704], [7.295, 8.782, 12.019], [6.222, 3.435, 9.454], [3.28, 8.608, 11.462], [1.382, 6.127, 12.431], [9.46, 9.825, 6.486], [5.185, 4.62, 9.867], [7.665, 1.368, 8.317], [1.809, 9.397, 6.227], [7.711, 8.26, 10.454], [6.841, 5.403, 7.209], [6.835, 9.361, 8.236], [5.71, 9.182, 11.952], [10.391, 3.149, 10.71], [6.793, 7.977, 9.091], [0.389, 10.054, 5.702], [3.007, 0.001, 5.994], [2.766, 10.151, 11.589], [3.948, 2.685, 5.985], [3.638, 4.52, 9.399], [1.074, 7.456, 8.43], [0.328, 6.162, 5.665], [9.141, 1.09, 8.992], [9.542, 6.713, 6.543], [10.108, 1.413, 17.789], [3.537, 4.511, 7.758], [3.752, 0.662, 10.748], [1.358, 10.119, 10.783], [0.588, 4.578, 10.433], [3.166, 1.264, 8.15], [1.465, 8.93, 7.79], [7.136, 4.885, 12.229], [1.193, 6.857, 15.021], [2.218, 7.992, 5.465], [10.454, 10.287, 12.904], [7.636, 3.346, 12.115], [8.254, 5.712, 6.429], [0.699, 1.967, 11.495], [6.946, 0.243, 7.366], [4.372, 6.102, 14.958], [9.956, 8.815, 23.131], [2.952, 2.318, 21.562], [8.201, 4.722, 23.558], [8.204, 0.908, 22.043], [9.95, 2.32, 21.559], [4.703, 0.908, 22.046], [4.672, 5.107, 18.324], [2.78, 6.126, 18.104], [2.952, 7.566, 21.546], [1.204, 9.96, 23.563], [10.109, 1.19, 14.851], [8.207, 9.964, 23.564], [9.954, 5.039, 21.743], [6.454, 8.817, 23.135], [6.452, 10.293, 21.754], [1.205, 6.154, 22.026], [8.288, 3.732, 19.452], [10.287, 4.222, 17.844], [4.7, 9.964, 23.568], [3.01, 9.003, 17.726], [9.959, 7.566, 21.543], [2.954, 3.571, 23.144], [6.453, 3.575, 23.139], [8.201, 2.278, 23.515], [3.062, 2.479, 19.457], [9.952, 3.572, 23.141], [9.955, 10.293, 21.747], [6.487, 6.374, 18.036], [4.783, 10.344, 18.16], [8.22, 5.196, 18.022], [4.705, 2.276, 23.519], [4.713, 1.123, 19.875], [6.498, 7.834, 19.402], [1.204, 0.907, 22.041], [10.029, 2.606, 19.416], [1.03, 6.462, 19.882], [1.203, 7.518, 23.502], [9.868, 7.87, 19.401], [1.204, 4.716, 23.559], [0.015, 8.004, 16.063], [4.721, 3.685, 19.814], [4.471, 0.024, 15.957], [6.454, 5.04, 21.738], [8.206, 7.524, 23.497], [6.449, 2.319, 21.559], [2.955, 5.036, 21.745], [2.93, 7.741, 19.416], [8.204, 6.157, 22.024], [0.624, 4.413, 14.369], [4.705, 4.72, 23.56], [8.302, 6.456, 19.856], [2.953, 8.815, 23.134], [6.456, 9.192, 17.797], [8.075, 10.49, 17.877], [1.199, 2.273, 23.516], [4.657, 6.447, 19.893], [1.204, 8.963, 19.517], [4.137, 7.667, 15.178], [6.456, 7.569, 21.545], [8.1, 4.33, 16.099], [2.994, 1.076, 17.9], [4.683, 8.906, 19.612], [8.254, 1.212, 19.759], [4.8, 5.244, 16.277], [4.707, 7.523, 23.497], [7.778, 0.297, 15.791], [6.505, 2.553, 19.447], [2.953, 10.291, 21.75], [6.341, 3.894, 17.871], [6.383, 1.21, 17.952], [4.704, 6.155, 22.024], [1.204, 10.465, 18.137], [6.168, 0.809, 14.438], [9.034, 10.291, 14.278], [1.265, 5.122, 18.594], [7.187, 2.447, 13.363], [1.213, 1.13, 19.846], [5.832, 5.742, 14.255], [1.32, 0.597, 14.318], [10.25, 3.118, 15.747], [5.2, 2.582, 15.46], [7.066, 2.855, 10.677], [1.377, 3.641, 19.7], [8.218, 9.027, 19.502], [6.278, 4.016, 15.9], [1.467, 9.642, 15.732], [9.217, 8.573, 14.892], [3.526, 2.257, 16.265], [9.69, 6.788, 17.609], [9.992, 9.346, 17.67], [3.277, 9.106, 15.814], [3.154, 5.357, 14.214]]}, "structure_after_r2SCAN": {"cell_angstrom": [10.5, 10.5, 29.0], "elements": "O O Si O Si O Si O O O O Si O Si O O Si O O O O O O Si O O O O Si O O O Si Si Si O O Si O O Si O Si O O Si Si O O Si O Si Si O Si Si O O O O O O O O O O O Si O O Si Si Hf O O Hf O Hf Hf O O O O O O Hf O Hf O O O O O Hf Hf O Hf Hf O O Hf Hf O O Hf Hf Hf O O Hf O Hf O O O O O O Hf Hf O O O Hf O Hf O O O O O O O O O O O O Hf O O O Hf Hf Eu Ga Ga O O O Ga Eu O O O O Ga O O Ga O O Ga O", "tags": "11100011000100101010111111001111011110100100110001010000101110011011010122222211221222221121222212211121121121211122221212121121112111112112112111111111111111111111", "positions_angstrom": [[9.285, 3.308, 11.809], [2.936, 5.682, 10.192], [1.459, 5.918, 10.803], [10.055, 2.446, 9.228], [4.059, 4.326, 6.278], [10.076, 6.903, 8.069], [1.679, 5.658, 13.853], [2.014, 2.05, 15.155], [9.13, 8.247, 6.191], [6.52, 6.773, 8.032], [8.006, 0.011, 6.123], [4.795, 8.046, 11.214], [5.602, 4.932, 6.212], [1.937, 6.441, 5.97], [1.035, 7.275, 10.023], [5.473, 0.71, 6.86], [6.542, 6.17, 12.643], [7.048, 4.171, 8.264], [7.487, 7.456, 12.863], [9.766, 10.467, 7.976], [9.314, 0.361, 10.458], [5.257, 7.984, 9.692], [2.832, 0.082, 13.028], [3.816, 1.737, 9.534], [5.304, 2.183, 9.068], [7.857, 10.099, 12.751], [3.003, 5.303, 5.432], [2.064, 6.485, 7.595], [0.212, 0.355, 11.312], [3.261, 3.629, 17.443], [3.056, 3.098, 9.981], [5.163, 6.636, 11.926], [3.913, 1.186, 6.704], [7.344, 8.795, 11.948], [6.244, 3.437, 9.461], [3.307, 8.556, 11.417], [1.444, 6.244, 12.362], [9.46, 9.825, 6.486], [5.197, 4.609, 9.885], [7.665, 1.368, 8.317], [1.809, 9.397, 6.227], [7.74, 8.226, 10.421], [6.841, 5.403, 7.209], [6.835, 9.361, 8.236], [5.746, 9.176, 11.95], [10.456, 3.11, 10.706], [6.793, 7.977, 9.091], [0.389, 10.054, 5.702], [3.007, 0.001, 5.994], [2.847, 10.115, 11.47], [3.948, 2.685, 5.985], [3.655, 4.506, 9.393], [1.074, 7.456, 8.43], [0.328, 6.162, 5.665], [9.141, 1.09, 8.992], [9.542, 6.713, 6.543], [10.302, 1.354, 17.494], [3.537, 4.511, 7.758], [3.878, 0.607, 10.674], [1.473, 10.132, 10.603], [0.61, 4.566, 10.46], [3.166, 1.264, 8.15], [1.465, 8.93, 7.79], [7.384, 5.014, 11.974], [1.49, 6.836, 14.962], [2.218, 7.992, 5.465], [10.605, 10.118, 12.733], [7.711, 3.428, 12.08], [8.254, 5.712, 6.429], [0.778, 1.908, 11.444], [6.946, 0.243, 7.366], [4.48, 5.968, 14.694], [10.138, 8.739, 22.769], [3.134, 2.242, 21.2], [8.383, 4.646, 23.195], [8.387, 0.832, 21.68], [10.132, 2.244, 21.197], [4.885, 0.832, 21.683], [4.865, 5.048, 18.022], [3.008, 6.136, 17.793], [3.135, 7.49, 21.184], [1.386, 9.884, 23.201], [10.201, 1.127, 14.587], [8.389, 9.888, 23.201], [10.136, 4.963, 21.381], [6.637, 8.741, 22.773], [6.635, 10.217, 21.391], [1.388, 6.078, 21.663], [8.439, 3.633, 19.094], [10.443, 4.181, 17.586], [4.883, 9.888, 23.206], [3.178, 8.972, 17.431], [10.141, 7.49, 21.181], [3.137, 3.495, 22.782], [6.636, 3.499, 22.777], [8.384, 2.202, 23.152], [3.208, 2.397, 19.142], [10.134, 3.496, 22.779], [10.138, 10.217, 21.385], [6.651, 6.307, 17.711], [4.968, 10.265, 17.807], [8.366, 5.136, 17.71], [4.888, 2.2, 23.157], [4.863, 1.046, 19.527], [6.667, 7.763, 19.073], [1.386, 0.831, 21.679], [10.207, 2.568, 19.091], [1.213, 6.364, 19.526], [1.386, 7.442, 23.139], [10.053, 7.776, 19.079], [1.386, 4.64, 23.197], [0.141, 7.952, 15.822], [4.877, 3.593, 19.446], [4.704, -0.232, 15.68], [6.636, 4.964, 21.375], [8.389, 7.448, 23.134], [6.631, 2.243, 21.196], [3.138, 4.96, 21.383], [3.11, 7.696, 19.085], [8.387, 6.081, 21.661], [0.683, 4.472, 14.16], [4.888, 4.644, 23.197], [8.476, 6.366, 19.526], [3.136, 8.739, 22.771], [6.651, 9.123, 17.516], [8.256, 10.403, 17.63], [1.382, 2.197, 23.154], [4.866, 6.384, 19.567], [1.369, 8.875, 19.156], [4.292, 7.544, 14.834], [6.638, 7.493, 21.182], [8.24, 4.342, 15.794], [3.185, 1.072, 17.517], [4.862, 8.832, 19.264], [8.421, 1.131, 19.43], [4.89, 5.117, 16.003], [4.89, 7.447, 23.134], [7.939, 0.184, 15.566], [6.663, 2.479, 19.085], [3.136, 10.215, 21.388], [6.495, 3.815, 17.524], [6.557, 1.127, 17.625], [4.887, 6.079, 21.662], [1.385, 10.401, 17.794], [6.222, 0.708, 14.26], [9.173, 10.183, 14.087], [1.548, 4.993, 18.236], [7.194, 2.747, 13.454], [1.433, 1.045, 19.503], [5.962, 5.55, 14.027], [1.427, 0.566, 14.136], [10.259, 3.095, 15.461], [5.218, 2.507, 15.264], [7.068, 2.842, 10.707], [1.528, 3.558, 19.444], [8.407, 8.93, 19.203], [6.445, 3.929, 15.446], [1.599, 9.61, 15.521], [9.361, 8.424, 14.601], [3.531, 2.406, 16.018], [9.796, 6.734, 17.285], [10.156, 9.292, 17.372], [3.401, 8.956, 15.518], [3.263, 5.221, 13.951]]}, "run_times": ["melt and quench of 2 cells with the learned potential PET-MAD, 64 runs (164 atoms): 3,142 to 5,667 s each on 4 vCPUs (AMD EPYC).", "r²SCAN relaxation in VASP, 128 runs (164 atoms): 1,102 to 7,473 s each on 16 vCPUs (AMD EPYC, Intel Xeon).", "HSE06 single point in VASP, 4 runs (164 atoms): 1,458 to 1,995 s each on 16 vCPUs (AMD EPYC, Intel Xeon)."]}